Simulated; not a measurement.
{"formula": "NbMn4Zn", "space_group": "F-43m", "property": "plasma frequency and Fermi velocity", "method": {"name": "r²SCAN", "program": "The DFT code and BoltzTraP2 26.3.1", "known_error": "In our tests on 28 metals, its plasma frequencies missed the measured ones by 13% in the median and were mostly too high, most of all in the magnets Fe and FeSn, at 1.7 and 2.6 times the measured."}, "notes": ["BoltzTraP2 interpolated the bands from 135 irreducible k-points. The sums over the Fermi surface are at 300 K, without spin–orbit coupling, averaged over magnetic domains. The plasma frequency is Drude's, unscreened. All electrons are taken to have one mean free path λ, which isn't calculated. Correlations that make electrons heavier are left out.", "These are the figures of the magnetic order that is given, and can change much with that order.", "The remaining notes are on the crystal's structure and ground state.", "r²SCAN can give a metal moments that are too large, or that the real one lacks, and can choose the wrong order."], "caution": "The crystal's structure or ground state is in some doubt; see the notes after the results.", "values": {"plasma_frequency_eV": 2.4, "rms_fermi_velocity_1e5_m_per_s": 2.42, "resistivity_times_mean_free_path_1e-16_ohm_m2": 21.8}, "structure": {"cell": {"a": 6.872}, "sites": [["Nb", "4a", 0, 0, 0], ["Mn", "16e", 0.6236, 0.6236, 0.6236], ["Zn", "4c", 0.25, 0.25, 0.25]], "relaxed_in": "r²SCAN", "starting_structure": "a calculated one from the Alexandria database"}, "ground_state": {"method": "r²SCAN", "program": "dft", "energy_above_hull_meV_per_atom": 132, "magnetic_order": "antiferromagnetic"}, "notes_on_the_results": {"notes": ["On their own k-mesh, these sums have 0.51 states per eV and atom at the Fermi level.", "The remaining notes are on the crystal's structure and ground state.", "In its magnetic order, a distortion strains the crystal by up to 0.6% and shifts atoms by up to 0.03 Å, which is averaged out in the structure that is given."]}, "run_times": {"this_property": ["r²SCAN single point with band energies, 3 runs (12 atoms, 490 k-points, spin-polarised): from 24 s (bands at 135 k-points) to 44 s (bands at 60 k-points) on 16 vCPUs, summing to 1.8 min.", "BoltzTraP2, band interpolation and Boltzmann transport, 2 runs (12 atoms, 14 bands): 4 s (60 irreducible k-points) and 5 s (135 irreducible k-points) on 4 vCPUs (AMD EPYC).", "Together these used 30 vCPU-minutes."]}}